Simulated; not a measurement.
{"defect": "a dangling bond on N, backed by two Si and one Ga", "passivant": "O in place of the N", "place": "1.1 Å into the amorphous Si₃N₄ from interface 1, the Ga face, (0001), of GaN under Si₃N₄", "stack": "Si₃N₄ on the polar faces of GaN", "series": ["one dangling bond's passivants (at H152, a dangling bond on N, backed by two Si and one Ga) in a stack of Si₃N₄ on the polar faces of GaN, by the passivant", "O in place of the N on the dangling bonds in a stack of Si₃N₄ on the polar faces of GaN", "O in place of the X (X is the site's own atom), at the dangling bond that H152 leaves in a stack of Si₃N₄ on the polar faces of Al₀.₂₅Ga₀.₇₅N, and in stacks of the same bonding, by the channel's share of Al"], "model": "The clean cell has 292 atoms and is 11.5 × 11.5 Å in the plane. It repeats 12 Å of GaN and 11 Å of amorphous Si₃N₄, with no vacuum. In the plane the GaN has r²SCAN's lattice constant (a = 3.184 Å). The film is one small network of about 3.0 g/cm³, which stands in for the glass. 10% of its atoms are H, which its band edges and permittivity leave out. Interface 1 has 13 Ga–N bonds to the film. Interface 2 has seven N–Si bonds to the film, with three threefold N atoms left unbonded to it. Both faces' bonding was chosen by counting electrons, to fill every bond and to offset the crystal's polarisation. In r²SCAN the highest filled level, which lies mostly on N in the film, is 0.4 eV over the channel's valence edge. The cell has one twofold N atom, five fourfold N atoms and one fivefold Si atom. The cell is one of 48 networks that were annealed by switching bonds under a model of springs, with 21 H atoms on chosen sorts of site. The learned potential PET-MAD relaxed the lowest, and r²SCAN chose among eight for a low energy, a clean gap, a small field in the channel and a usual density. The cell was aged until 47 anneals and pushes with PET-MAD proposed nothing that r²SCAN put 0.01 eV lower. r²SCAN then relaxed its atoms and its period. A real interface has many local structures, and this is only one.", "method": "Plane-wave PAW DFT in our DFT code, with waves that fade out about a cutoff of 510 eV and end at 561, the one k-point (¼, ¼, ¼) and 0.01 eV of Gaussian smearing. The meta-GGA r²SCAN and the screened hybrid HSE06 each relaxed all the atoms, at a fixed lattice. The learned potential PET-MAD, which knows no charge, relaxed 12 starts of the bare defect and 17 with the passivant, and proposed their forms. Rough neutral single points, and then the relaxed states' orbitals, suggested which charges could be stable with the Fermi level between about 0.0 and 4.8 eV on HSE06's scale below. No charge past ±4 was tried, nor past ±2 in a cell that differs from the clean one only by an O atom or an added H. r²SCAN relaxed the likeliest forms, and any that were built by rule, with the charge +1, 0 or −1 when bare and +2, +1 or 0 with the passivant. HSE06 relaxed the lowest of them, and further starts. Each charge's lowest state was then solved again with a free spin and a search for lower electronic states. A charge counts only if it stays at the defect, and its periodic images are removed by this study's own solution of Komsa and Pasquarello's model for layered dielectrics. The single points are only of the charges that HSE06 holds. So small a cell can't show a shallow level. A layer's band edges are calculated apart, in the same functional on a k-mesh, and lined up by the potential at its inner atoms. They are the bulk material's, and lack a thin layer's confinement, though a monolayer's are those of the lone sheet. A crystal's have r²SCAN's shift from spin–orbit coupling, which nothing else has, and a glass's lie in the tails of its bands. No energy has vibrations or temperature.", "known_errors": "Against 10 measured activation energies of H₂'s reaction with dangling bonds and of the H's loss, with zero-point terms, HSE06 was 0.35 eV off on average (16% of their size). That missed our marks, but beat predicting no change between like cases. The others' mean misses were: HISS 0.36 eV (17%), r²SCAN 0.39 eV (18%). At the Si and Ge of a channel, its barriers counted from H₂ in the gas were on average 0.33 eV too low (21%), and its energies to free an H atom 0.48 eV too high (18%). Some of the measured barriers count from H₂ dissolved in the oxide, which could move that first error by 0.1 eV (6%) either way. Those are all in Si, SiGe, SiC or SiO₂, and no other material's, passivant's or step's energy was checked. r²SCAN's anharmonic X–H stretches were on average 2.6% from 12 measured ones, some of them on free surfaces. That failed our check, as it did no better between like cases than predicting no change. Against 10 measured levels of dangling bonds at Si and SiC under SiO₂, HSE06 was 0.58 eV off on average (28% of the gap). That failed our check, as it did no better between like cases than predicting no change. On Si its +1/0 levels were on average 0.31 eV too low (28%), and its 0/−1 levels 0.13 eV too high (12%). On SiC those of a C adatom over a second-layer C, which may not be the measured centre, were 2.01 eV too high (62%). On the hollow site, which was tried afterwards, its +1/0 level was 0.43 eV too low (13%), and its 0/−1 level 0.92 eV too high (28%). Against 46 measured levels of main-group defects in bulk crystals, placed in the middle of such stacks' channels, HSE06 gave a value for 43, and was 0.13 eV off on average (7% of the gap). That missed our marks, but beat predicting no change between like cases. Against 24 measured levels of transition metals placed likewise, HSE06 was 0.18 eV off on average (13% of the gap). That passed our check. Against 9 measured levels in insulators, which are less surely assigned, HSE06 gave a value for 7, and was 0.54 eV off on average (8% of the insulator's calculated gap), mostly too low. That missed our marks, but beat predicting no change between like cases. Against 36 measured valence offsets at insulators, HSE06 was 0.73 eV off on average (36% of their size), mostly too low. That missed our marks, but beat predicting no change between like cases. HSE06's isotropic hyperfine couplings were a median of 22% from 9 measured ones. That missed our marks, but beat predicting no change between like cases. This stack's HSE06 barrier for holes from amorphous Si₃N₄ into GaN, at its (0001) face, is 0.10 eV (23%) over the median of 4 laboratories' measurements, which span 1.6 eV. This stack's HSE06 barrier for holes from GaN into amorphous Si₃N₄, at its (000-1) face, is 0.51 eV (11% of the latter layer's calculated gap) under the median of 2 laboratories' measurements. At the nitride's K centre (a dangling bond on Si with three N behind it), HSE06 had the neutral's spin on that Si, as measured, at 6 of 6 sites, and the measured negative U at 2 of 6 sites (with no value at 1). The mean of its two levels was 1.22 eV too low (27% of the gap). This is no independent check. A 4×4 k-mesh moved r²SCAN's formation energies of seven defects by up to 0.03 eV (about 1%) in a stack on Si that is 12 Å wide, and a Si vacancy's by 0.18 eV (about 5%) in one of 11 Å. The search for forms had one round unless the method says two, and it can miss a lower one, above all in a glass. After one round, a harder search put some charge over 0.1 eV lower in r²SCAN in 18 of 70 random defects, by 0.55 eV on average (19% of those formation energies) and up to 1.3. After two, a third round did so in 8 of 50 others, by 0.47 eV on average (23% of those formation energies) and up to 1.0. A state with fewer than two unpaired electrons had our DFT code's light search for lower electronic states, and its standard one lowered none of 180 such states. In 139 defects, VASP's r²SCAN levels on the same structures differed by 0.02 eV on average (0.8% of the first layer's HSE06 gap). In 73 cases drawn at random, a wider search from another seed found a passivated form over 0.1 eV lower in r²SCAN for 21, by up to 3.44 eV (74% of its binding energy). In 69 cases, VASP's r²SCAN binding energy on the same structures differed by 0.03 eV on average (0.5%).", "notes": ["In HSE06 the valence band of amorphous Si₃N₄ reaches into the gap of GaN, to 0.50 eV, so a level or a Fermi level under that lies in that band.", "Bare: The defect may have further levels in its own layer's wider gap, since a charge whose orbital lies in the bands of GaN can't be kept on it here.", "Bare: A level within about 1 eV of an edge of amorphous Si₃N₄ may be that of a carrier which the glass traps by itself, beside the defect.", "With the passivant: None of the other charges that were tried gave HSE06 a deep level in that range. This cell can't show a shallow level.", "With the passivant: The defect may have further levels in its own layer's wider gap, since a charge whose orbital lies in the bands of GaN can't be kept on it here."], "conventions": "Edges, levels and orbitals count from each functional's own valence edge of GaN, where that layer comes nearest to the bare defect. A built-in field makes that edge vary with depth, which moves any energy that changes the charge. A binding energy is what it takes to remove the passivant, and a reaction energy is negative where passivation gives energy off. An energy at an edge or at mid-gap has the Fermi level there in GaN, and each defect in its lowest held charge. Atoms keep their numbers in the clean stack, added ones follow those, and z runs across the layers. Each near atom is at its periodic image nearest the defect, so a bond may cross the cell's edge. An IAO charge is an atom's charge in our DFT code's intrinsic atomic orbitals.", "band_edges_eV": {"HSE06": {"GaN": {"valence": 0.0, "conduction": 3.21}, "amorphous Si₃N₄": {"valence": 0.5, "conduction": 4.94}}, "HISS": {"GaN": {"valence": 0.0, "conduction": 4.06}, "amorphous Si₃N₄": {"valence": 0.4, "conduction": 5.68}}, "TASK": {"GaN": {"valence": 0.0, "conduction": 3.11}, "amorphous Si₃N₄": {"valence": 0.57, "conduction": 5.08}}, "r²SCAN": {"GaN": {"valence": 0.0, "conduction": 2.36}, "amorphous Si₃N₄": {"valence": 0.56, "conduction": 4.12}}, "G₀W₀ from HSE06, in the bulk crystal, on HSE06's scale, with no like correction to the defect's levels": {"known_error": "G₀W₀'s edges aren't shown to be better than the hybrids'. It has no vertex terms or vibrations, its gap of Si is 1.41 eV, or 26% over the 1.12 measured at room temperature, and a start from r²SCAN made seven crystals' gaps 6 to 15% narrower.", "GaN": {"valence": -0.8, "conduction": 3.11}}}, "reaction_energy_at_mid-gap_eV": {"exchanging atoms with O₂ molecules and N₂ molecules": {"HSE06": -3.98, "HISS": -4.12, "r²SCAN": -3.85}}, "effect on the gap of GaN": {"bare, it has a deep level in the gap; with the passivant, it is neutral across the gap": ["HSE06", "HISS", "r²SCAN"]}, "lowest_held_charges_as_the_Fermi_level_rises_through_that_gap": {"bare": {"HSE06": ["+1", "0", "−1"], "HISS": ["+1", "0", "−1"], "TASK": ["+1", "0", "−1"], "r²SCAN": ["+1", "0", "−1"]}, "passivated": {"HSE06": ["0"], "HISS": ["0"], "r²SCAN": ["0"]}}, "charge_transition_levels_eV": {"bare": {"+1/0": {"HSE06": 1.29, "HISS": 1.57, "TASK": 0.48, "r²SCAN": 0.5}, "0/−1": {"HSE06": 1.55, "HISS": 1.92, "TASK": 1.11, "r²SCAN": 1.14}}, "passivated": "No deep level was found."}, "agreement_of_the_functionals": {"all_give_the_reaction_with_the_elements_one_sign": true, "all_give_one_effect_on_the_gap": true}, "bare_at_mid-gap_in_HSE06": [{"charge": "−1", "net_spin_moment_mu_B": 0, "atoms": [{"atom": "N151", "bonds_angstrom": {"Si208": 1.729, "Si211": 1.736, "Ga148": 1.881}, "bond_angles_degrees": [107.6, 116.4, 119.1], "iao_charge": -1.08, "iao_charge_in_the_clean_stack": -0.93}], "largest_move_of_a_host_atom_angstrom": {"within 5 Å": 0.18, "beyond": 0.08}, "localised_orbitals": [{"eV": 1.01, "spin": "both", "filling": 1.0, "share_on_the_near_atoms": 0.86, "largest_shares": {"N151": 0.45, "N185": 0.11, "N253": 0.1, "N243": 0.08}}], "included_correction_for_periodic_images_eV": 0.12}], "passivated_in_HSE06": [{"charge": "0", "net_spin_moment_mu_B": 0, "atoms": [{"atom": "O293", "bonds_angstrom": {"Si208": 1.758, "Si211": 1.778, "Ga148": 1.982}, "bond_angles_degrees": [107.8, 118.5, 120.8], "iao_charge": -0.82}], "new_bonds_angstrom": {"Ga148–O293": 1.98, "Si208–O293": 1.76, "Si211–O293": 1.78}, "largest_move_of_a_host_atom_angstrom": {"within 5 Å": 0.2, "beyond": 0.03}, "included_correction_for_periodic_images_eV": 0.0, "near_atoms_angstrom": {"O293": [0.0, 0.0, 0.0], "Si208": [-1.56, -0.66, 0.49], "Si211": [0.52, 1.56, 0.68], "Ga148": [0.25, -0.4, -1.93], "N253": [-0.73, 2.56, 0.05], "N243": [-2.65, 0.53, 0.05], "N185": [1.3, -1.8, 1.56], "N169": [-1.51, -0.89, 2.15], "H186": [1.15, -2.43, 0.77], "N276": [2.13, 1.86, 0.16], "N266": [-1.74, -2.28, -0.04], "N275": [0.35, 1.52, 2.42], "N123": [0.69, 1.37, -2.5], "N130": [-1.52, -0.9, -2.51], "Si199": [-0.09, -1.76, 2.56], "Si198": [-2.33, 2.17, 0.57], "H170": [-1.69, -0.13, 2.77]}}], "charges_tried_and_not_held_with_the_passivant": {"HSE06": {"+1": "the charge or a change of bonds went elsewhere in the stack"}, "r²SCAN": {"+2": "a hole lay in the stack's own filled states, wholly or in part", "+1": "a hole lay in the stack's own filled states, wholly or in part"}}, "run_times": ["r²SCAN relaxation in our DFT code, 6 runs (291 to 292 atoms): 60 to 629 s each on 16 vCPUs (AMD EPYC, Intel Xeon).", "search of the defect's forms with the learned potential PET-MAD, 2 runs (291 atoms): 190 to 373 s each on 16 vCPUs (AMD EPYC, Intel Xeon).", "r²SCAN single point with a search for lower states in our DFT code, 4 runs (291 to 292 atoms): 124 to 340 s each on 16 vCPUs (AMD EPYC, Intel Xeon).", "r²SCAN rough single points on the proposed forms in our DFT code, 3 runs (291 atoms): 57 to 195 s each on 16 vCPUs (AMD EPYC).", "HSE06 relaxation in our DFT code (292 atoms): 520 s on 16 vCPUs (AMD EPYC).", "HSE06 single point with a search for lower states in our DFT code (292 atoms): 599 s on 32 vCPUs (AMD EPYC).", "HSE06 relaxation in our DFT code, 3 runs (291 atoms): 16 to 31 s each on one H200.", "HSE06 single point with a search for lower states in our DFT code, 3 runs (291 atoms): 38 to 51 s each on one H200.", "HISS single point with a search for lower states in our DFT code, 3 runs (291 atoms): 57 to 95 s each on one H200.", "HISS single point with a search for lower states in our DFT code (292 atoms): 620 s on 32 vCPUs (AMD EPYC).", "TASK single point with a search for lower states in our DFT code, 4 runs (291 to 292 atoms): 135 to 934 s each on 16 vCPUs (AMD EPYC, Intel Xeon).", "r²SCAN relaxation in our DFT code, 4 runs (291 atoms): 11 to 30 s each on one H100.", "r²SCAN single point with a search for lower states in our DFT code (291 atoms): 18 s on one H100.", "HSE06 relaxation in our DFT code, 2 runs (291 atoms): 18 to 72 s each on one H100.", "HSE06 single point with a search for lower states in our DFT code (291 atoms): 41 s on one H100.", "HISS single point with a search for lower states in our DFT code (291 atoms): 62 s on one H100."]}